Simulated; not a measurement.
{"property": "formation energy and charge levels of a defect in a 2D semiconductor or insulator", "host": "monolayer MoSi₂N₄ (MoSi₂N₄ type (α₁))", "formula": "MoSi2N4", "defect": "S on an outer site of N", "symbol": "S_N", "series": ["Atoms on an outer site of N, in monolayer MoSi₂N₄, with what is put in changing", "Monolayers with S on the site of an anion, with the host changing"], "method": "Plane-wave PAW DFT in our DFT code, on a free-standing monolayer that repeats only in its plane, with no symmetry and no vibrations. r²SCAN+rVV10 made 67 rough relaxations in a cell of 112 sites at one k-point, from different sites, remade bonds, random moves and net spins, and from the lowest neutral shapes among 120 relaxations in a learned potential. The search had no starts from the learned potential PET-MAD. In 3,051 other cases its starts gave a neutral form over 0.1 eV (4% of a typical gap) below the other first starts' in 1.0%, and such a form of another defect in 2.4%. That test covered only neutral states. r²SCAN+rVV10 relaxed the lowest few at each charge in the main cell of 252 sites at Γ, and HSE06, which has no dispersion here, relaxed the lowest few of those, and each charge's shape at the next. r²SCAN+rVV10 also tried HSE06's lowest. rev-vdW-DF2 relaxed only r²SCAN+rVV10's lowest, or failing that HSE06's. Each of these three functionals has its own lattice, which is held. Forces were brought under 0.025 eV/Å. The charges from −2 to +2 were tried. The screened hybrid is a single point on HSE06's structure. It is r²SCAN with a share of exact exchange that follows the sheet's calculated screening, from 10% at short range to 100% at long range. Spin–orbit coupling is only in the values that name it, which are single points with any moment along the normal. Each listed charge's lowest state in the main cell was tested by our DFT code's search for lower electronic states. A charged cell is corrected to a lone defect by our own form of the dielectric-slab correction (after Komsa and others, Phys. Rev. X 4, 031044), with r²SCAN+rVV10's static polarisabilities and the far atoms' potentials.", "lab_check_and_known_error": "This kind missed its lab check for levels, sites and ionisation energies, and passed it for the type of doping. The levels were measured by tunnelling in Mo and W dichalcogenides on substrates, while these sheets are free, and are themselves uncertain by 0.1 to 0.35 eV. With spin–orbit shifts added, HSE06's one-electron levels missed 21 measured depths by 0.30 eV on average (14% of the gap, against a mark of 10%), mostly by being shallower, and ordered 87% of clearly different pairs rightly. Its charge transition levels missed 12 by 0.29 eV (15%), the screened hybrid's by 0.27 (14%), and both ordered only 55% rightly. HSE06 had the measured type of doping in 24 of 26 cases, and the site, shape or spin in 10 of 14, some of them measured on thicker crystals, and two hosts' ionisation energies missed by 3% on average. Before doubtful measurements were set aside those were 25 of 29, 10 of 15 and, for three hosts, 6%. No formation energy was checked against a measurement. In r²SCAN+rVV10, and mostly in Mo and W dichalcogenides, a cell about twice as large moved formation energies and levels by 0.02 eV on average (under 1% of the mean energy or gap), though a shallow carrier's can move by 0.2. In that functional VASP repeated 49 formation energies to 0.02 eV on average (0.7% of their mean size), and 99 levels to under 0.01 eV (0.3% of the gap). In 59 cases from across this kind, a search with three times the starts found an HSE06 state that was over 0.1 eV lower (4% of a typical gap) at 10 of 195 charges, by up to 0.85 eV, though at none in a Mo or W dichalcogenide.", "definitions": "A defect counts as named while its guests stay near their sites and no other atom leaves its own by most of a bond. Other defects of the same atoms, such as swaps, weren't searched in full. Charge transition levels are thermodynamic, between the lowest shapes and spins found at each charge, and include the weakly screened energy of charging a sheet in vacuum. Of the band gaps, only the screened hybrid's and G₀W₀'s have that energy too, so a level just beyond another method's edge (a negative depth) can be inside a free sheet's gap. The screened hybrid's depths can be a few tenths of an eV too large, as its gap is mostly wider than G₀W₀'s and lacks spin–orbit coupling. A substrate or a dielectric would narrow the gap, and make donors and acceptors shallower. A carrier spreads over the cell if its mean weight on the outer half of the atoms is over 60% of that on all. A charge that is only such a carrier isn't counted, and a method that doesn't hold a charge has no value for its levels. A defect that is positive at mid-gap acts as a donor, and one that is negative as an acceptor, while a neutral one may still be a deep trap. There two charges are given where a level lies within 0.1 eV, and a neutral defect's spread carrier counts as given up. The screening length is 2π times the in-plane polarisability. One-electron levels are Kohn–Sham eigenvalues above that method's valence band, aligned by the far atoms with no charge correction. They're among the ten bands on either side of the last filled one, less those that spread over the cell. Without spin or spin–orbit coupling each holds two electrons. HSE06's solid reservoirs have r²SCAN+rVV10's cells, which are scaled to its own minimum unless they hold layers, chains or molecules. In a limit that is rich in one of the host's elements, the monolayer sets the other's, and no further compound is considered. A method in which the monolayer is unstable against its elements has no such limits. Heights count from the bent sheet, and nearest atoms are in Å from the defect's middle, with z along the normal. Moments are Hirshfeld's. A small v is a vacancy.", "notes": ["At the charge +2, r²SCAN+rVV10 didn't hold a further hole at the defect.", "In r²SCAN+rVV10 the level to the charge -2 lies well inside the conduction band, and isn't listed.", "In the screened hybrid the charge -1 is stable over less than 0.15 eV, which is within the method's error."], "host_values": {"lattice_constants_Å": {"HSE06": [2.883], "r²SCAN+rVV10": [2.89], "rev-vdW-DF2": [2.903]}, "bonds_in_HSE06_Å": {"Si–N": [1.73, 1.74], "Mo–N": [2.07]}, "band_gap_eV": {"HSE06": 2.28, "screened hybrid": 2.85, "r²SCAN+rVV10": 1.9, "rev-vdW-DF2": 1.77, "r²SCAN+rVV10 with spin–orbit coupling": 1.9, "G₀W₀ from r²SCAN, on HSE06's structure": 2.65}, "valence_band_from_the_vacuum_eV": {"HSE06": -5.79, "screened hybrid": -6.03, "r²SCAN+rVV10": -5.47, "rev-vdW-DF2": -5.58, "r²SCAN+rVV10 with spin–orbit coupling": -5.47}, "static_screening_length_in_r²SCAN+rVV10_Å": 49.4, "formation_energy_eV_per_formula_unit": {"HSE06": -7.01, "r²SCAN+rVV10": -7.9, "rev-vdW-DF2": -7.17}}, "formation_energy_when_neutral_eV": {"caution": "Some of these results are doubtful; see the notes after them.", "from α-S and N₂ gas": {"HSE06": 3.38, "r²SCAN+rVV10": 3.57, "rev-vdW-DF2": 3.37}, "notes_on_the_results": {"caution": ["A carrier spreads over the cell, so this value depends on the cell's size. In r²SCAN+rVV10 it moves by +0.31 eV from Γ to the zone's boundary."]}}, "charge_with_the_Fermi_level_at_mid_gap": {"HSE06": "+1", "screened hybrid": "+1", "r²SCAN+rVV10": "+1", "rev-vdW-DF2": "+1"}, "charges_stable_within_the_gap": {"HSE06": [1, 0], "screened hybrid": [1, 0, -1]}, "charge_transition_levels": [{"transition": "(+1/0)", "caution": "Some of these results are doubtful; see the notes after them.", "from_the_vacuum_eV": {"HSE06": -3.95, "screened hybrid": -3.87, "r²SCAN+rVV10": -3.92, "rev-vdW-DF2": -4.16, "r²SCAN+rVV10 with spin–orbit coupling": -3.93}, "above_the_valence_band_eV": {"HSE06": 1.84, "screened hybrid": 2.15, "r²SCAN+rVV10": 1.55, "rev-vdW-DF2": 1.42, "r²SCAN+rVV10 with spin–orbit coupling": 1.55}, "below_the_conduction_band_eV": {"HSE06": 0.44, "screened hybrid": 0.7, "r²SCAN+rVV10": 0.36, "rev-vdW-DF2": 0.34, "r²SCAN+rVV10 with spin–orbit coupling": 0.35}, "notes_on_the_results": {"caution": ["A carrier spreads over the cell, so this is a shallow, band-like level whose depth is mostly set by the cell's size, above all in the screened hybrid. In r²SCAN+rVV10 it moves by +0.31 eV from Γ to the zone's boundary."]}}, {"transition": "(0/-1)", "caution": "Some of these results are doubtful; see the notes after them.", "from_the_vacuum_eV": {"HSE06": -3.26, "screened hybrid": -3.26, "r²SCAN+rVV10": -3.31, "rev-vdW-DF2": -3.74, "r²SCAN+rVV10 with spin–orbit coupling": -3.31}, "above_the_valence_band_eV": {"HSE06": 2.53, "screened hybrid": 2.77, "r²SCAN+rVV10": 2.16, "rev-vdW-DF2": 1.84, "r²SCAN+rVV10 with spin–orbit coupling": 2.16}, "below_the_conduction_band_eV": {"HSE06": -0.25, "screened hybrid": 0.08, "r²SCAN+rVV10": -0.26, "rev-vdW-DF2": -0.07, "r²SCAN+rVV10 with spin–orbit coupling": -0.26}, "notes_on_the_results": {"caution": ["A carrier spreads over the cell at one of the two charges, so this value depends on the cell's size. In r²SCAN+rVV10 it moves by -0.31 eV from Γ to the zone's boundary. At the charge -1 the carrier is lower when spread over the cell in HSE06, where a higher state that holds it is counted."]}}], "agreement_of_the_methods": "HSE06, r²SCAN+rVV10 and rev-vdW-DF2 agree on the sign of the formation energy from the elements, and span 0.20 eV, or 6% of the largest. HSE06, screened hybrid, r²SCAN+rVV10 and rev-vdW-DF2 agree on its charge at mid-gap. From the vacuum, the 4 functionals' (+1/0) levels span 0.29 eV, or 13% of HSE06's gap. From the vacuum, the 4 functionals' (0/-1) levels span 0.48 eV, or 21% of HSE06's gap.", "states": [{"charge": 1, "method": "HSE06", "net_spin_μB": 0, "structure": "One S lies 0.65 Å outwards from a site of N, with 3 Si at 2.18 Å.", "Bader_charges_e": ["S -1.44"], "one_electron_levels_in_the_gap_eV": {"HSE06": [], "r²SCAN+rVV10 with spin–orbit coupling": []}, "charge_correction_eV": 1.15, "nearest_atoms": ["S 0.00 0.00 4.12", "Si -1.59 0.92 2.96", "Si 0.00 -1.84 2.96", "Si 1.59 0.92 2.96", "N -1.42 0.82 1.27", "N 0.00 -1.64 1.27", "N 1.42 0.82 1.27", "N -1.47 2.55 3.47", "N 1.47 -2.55 3.47", "N 2.94 0.00 3.47", "N 1.47 2.55 3.47", "N -2.94 0.00 3.47", "N -1.47 -2.55 3.47"]}, {"charge": 0, "method": "HSE06", "net_spin_μB": 1, "structure": "One S lies 0.64 Å outwards from a site of N, with 3 Si at 2.18 Å.", "largest_moments_μB": ["Mo 0.07", "Mo 0.07", "Mo 0.06", "Mo 0.06", "Mo 0.06", "Mo 0.06", "Mo 0.06"], "Bader_charges_e": ["S -1.45"], "electrons_spread_over_the_cell": 1, "one_electron_levels_in_the_gap_eV": {"HSE06": [], "r²SCAN+rVV10 with spin–orbit coupling": []}, "nearest_atoms": ["S 0.00 0.00 4.11", "Si -1.60 0.92 2.95", "Si 0.00 -1.84 2.95", "Si 1.59 0.92 2.95", "N 0.00 -1.64 1.26", "N -1.42 0.82 1.26", "N 1.42 0.82 1.26", "N -1.47 2.55 3.47", "N 2.94 0.00 3.47", "N 1.47 2.55 3.47", "N -1.47 -2.55 3.47", "N 1.47 -2.55 3.47", "N -2.94 0.00 3.47"], "next_states_found": [{"higher_by_eV": {"HSE06": 0.41}, "net_spin_μB": 1, "structure": "One S lies 0.93 Å outwards and 0.15 Å sideways from a site of N, with 3 Si at 2.17 and 2.26 (×2) Å."}]}, {"charge": -1, "method": "HSE06", "net_spin_μB": 0, "structure": "One S lies 1.27 Å outwards and 0.32 Å sideways from a site of N, with 3 Si at 2.15, 2.45 and 2.48 Å. Of the host's atoms, these have drawn together: Si–Si from 2.88 to 2.45 Å.", "Bader_charges_e": ["S -1.27"], "one_electron_levels_in_the_gap_eV": {"HSE06": ["0.73: filled, 36% on Si, 31% on S, 22% on N, 11% on Mo"], "r²SCAN+rVV10 with spin–orbit coupling": ["0.75 (×2): filled"]}, "charge_correction_eV": 1.16, "nearest_atoms": ["S 0.14 0.09 4.75", "Si -1.51 0.53 2.99", "Si -0.29 -1.59 2.98", "Si 1.39 0.80 3.16", "N 1.24 0.71 1.38", "N -1.61 0.73 1.22", "N 1.25 -2.52 3.43", "N -1.55 2.33 3.43", "N -0.16 -1.77 1.22", "N -3.08 -0.11 3.51", "N -1.62 -2.63 3.51", "N 2.84 -0.08 3.49", "N 1.36 2.49 3.49"]}], "lowest_neutral_shapes_of_the_search": [{"method": "r²SCAN+rVV10, roughly, in the small cell", "above_the_lowest_eV": 0.0, "net_spin_μB": 1, "structure": "One S lies 0.65 Å outwards from a site of N, with 3 Si at 2.18 Å."}, {"method": "r²SCAN+rVV10, roughly, in the small cell", "above_the_lowest_eV": 0.06, "net_spin_μB": 1, "structure": "One S lies 0.94 Å outwards and 0.15 Å sideways from a site of N, with 3 Si at 2.17 and 2.26 (×2) Å."}, {"method": "r²SCAN+rVV10, roughly, in the small cell", "above_the_lowest_eV": 0.27, "net_spin_μB": 1, "structure": "One S lies 0.60 Å outwards and 0.05 Å sideways from a site of N, with 3 Si at 2.15 (×2) and 2.30 Å. Of the host's atoms, these have drawn together: Si–Si from 2.89 to 2.52 Å and Si–Si from 2.89 to 2.53 Å."}, {"method": "r²SCAN+rVV10, roughly, in the small cell", "above_the_lowest_eV": 1.83, "net_spin_μB": 1, "structure": "One Si lies 1.63 Å outwards and 0.53 Å sideways from a site of Si, with 2 N at 1.83 Å and 1 S at 2.33 Å. From it, that site's other neighbours are 1 N at 3.51 Å. One S lies 0.79 Å outwards and 0.10 Å sideways from a site of N, with 3 Si at 2.14 (×2) and 2.33 Å. Those two sites are 1.75 Å apart."}], "run_times": ["r²SCAN+rVV10 single point in our DFT code (112 atoms): 21 s on 4 vCPUs (AMD EPYC).", "r²SCAN+rVV10 rough relaxations of the search, up to eight in turn, in our DFT code, 15 runs (112 atoms): 62 to 6,049 s each on 4 vCPUs (AMD EPYC 9755).", "relaxations with a learned potential, and not DFT (112 atoms): 10 s on one shared H100.", "r²SCAN+rVV10 single point in our DFT code, 5 runs (252 atoms): 46 to 358 s each on 16 vCPUs (AMD EPYC, AMD EPYC 9755, AMD EPYC 9845).", "r²SCAN+rVV10 relaxation in our DFT code, 10 runs (252 atoms): 136 to 568 s each on 16 vCPUs (AMD EPYC 9755, Intel Xeon 6975P-C).", "HSE06 single point in our DFT code (252 atoms): 15 s on one H200.", "HSE06 relaxation in our DFT code, 6 runs (252 atoms): 15 to 37 s each on one H100.", "HSE06 search for a lower electronic state in our DFT code, 3 runs (252 atoms): 72 to 145 s each on one H100.", "r²SCAN+rVV10 search for a lower electronic state in our DFT code, 3 runs (252 atoms): 579 to 1,209 s each on 16 vCPUs (AMD EPYC 9755).", "screened hybrid single point in our DFT code (252 atoms): 31 s on one H200.", "screened hybrid single point with a search for a lower electronic state in our DFT code, 3 runs (252 atoms): 51 to 266 s each on one H100.", "rev-vdW-DF2 single point in our DFT code (252 atoms): 52 s on 16 vCPUs (AMD EPYC).", "rev-vdW-DF2 relaxation with a search for a lower electronic state in our DFT code, 3 runs (252 atoms): 163 to 809 s each on 16 vCPUs (AMD EPYC 9755).", "r²SCAN+rVV10 spin–orbit single point in our DFT code (252 atoms): 25 s on one H200.", "r²SCAN+rVV10 spin–orbit single point with a search for a lower electronic state in our DFT code, 3 runs (252 atoms): 26 to 94 s each on one H100."]}